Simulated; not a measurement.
{"material": "amorphous Ti₀.₆Si₀.₄O₂ on AlGaAs₂", "family": "amorphous insulators on silicon, germanium and other cubic channels", "design": {"channel": "AlGaAs2", "host": "Ti", "guest": "Si", "share": 0.4, "nitrogen": 0}, "what": "one cell of amorphous Ti₀.₆Si₀.₄O₂", "formula": "Ti21O70Si14", "method": "Quenched from the melt with the learned potential PET-MAD, which also gave the vibrations, and relaxed with its cell in r²SCAN (our DFT code). The gap with vibrations is from one snapshot, so its difference from the gap at rest is noisy. A gap is at Γ. It passes over one filled level for every 20 anions, and up to as many empty ones that are spread over fewer than ten atoms. The optical permittivity is from r²SCAN in VASP.", "check_against_measurements": {"summary": "This method failed its check, against internal photoemission from one group on 12 channels and photoemission from seven groups on silicon. Between channels, a change in the insulator's conduction edge over the channel's valence edge was 0.68 eV off (root mean square), where 0.5 was allowed and predicting no change gives 0.70. A change of insulator was 0.69 eV off for electrons, against 0.64, and 0.87 for holes, against 0.92. Without silica, both were about twice as far off as predicting no change. Against internal photoemission, the conduction edges of insulators other than silica lay 0.5 eV too low on silicon, on average, and 0.5 eV too high on germanium. Barriers for holes were 0.7 eV too high on average, and Al₂O₃'s and HfO₂'s on silicon 0.9 to 2.3 eV too high. Nine of the alloy channels weren't compared, SiGe among them. The channel's gap, which the barrier for electrons subtracts, is unchecked, as are the density, the permittivity and the bonds.", "properties": {}}, "caveats": ["By our own rule, a cell is partly crystallised if its cations' strongest Bragg peak is over half a perfect crystal's. Glassy ones have 0.15 to 0.4 of it, and some lie between.", "The hybrid's gaps of these glasses can miss those of real films by about 2 eV either way. Silica's is 9.9 eV against a measured 8.9 (Afanas'ev and Stesmans, 2000)."], "quench_ps": 13.8, "partly_crystallised": false, "density_g_cm3": 2.694, "optical_permittivity_zz": 3.2, "gap_ev": {"r2scan": 3.737, "hse06": 4.976, "dielectric_dependent_pbe0": 6.387, "dielectric_dependent_pbe0_with_vibrations": 6.226}, "cations": {"Si": {"anions_around": 4.0, "median_bond_angstrom": 1.618}, "Ti": {"anions_around": 5.048, "median_bond_angstrom": 1.87}}, "largest_force_left_ev_angstrom": 0.054, "structure_from_learned_potential": {"lattice_angstrom": [[11.599, 0.0, 0.0], [0.0, 11.599, 0.0], [0.0, 0.0, 11.599]], "sites_fractional": [["O", 0.1296, 0.6395, 0.6578], ["Si", 0.1198, 0.6389, 0.5163], ["Ti", 0.1846, 0.8198, 0.3208], ["O", 0.6287, 0.4926, 0.0272], ["Si", 0.3401, 0.8789, 0.6822], ["Si", 0.8907, 0.1389, 0.314], ["O", 0.8009, 0.8919, 0.5577], ["O", 0.6204, 0.0618, 0.7955], ["O", 0.1728, 0.3928, 0.2182], ["O", 0.364, 0.8165, 0.2771], ["O", 0.804, 0.1021, 0.2093], ["O", 0.3961, 0.259, 0.1554], ["O", 0.59, 0.0574, 0.5635], ["Ti", 0.9739, 0.4709, 0.7874], ["O", 0.0607, 0.9395, 0.9605], ["Ti", 0.2639, 0.2078, 0.4664], ["Si", 0.2608, 0.6329, 0.7064], ["Ti", 0.0605, 0.0999, 0.9646], ["Si", 0.7984, 0.148, 0.0775], ["Si", 0.4651, 0.0312, 0.509], ["O", 0.8639, 0.0653, 0.4284], ["O", 0.5595, 0.9021, 0.2111], ["O", 0.024, 0.6192, 0.8879], ["O", 0.8076, 0.2889, 0.0766], ["O", 0.4118, 0.8835, 0.8022], ["Si", 0.5925, 0.0435, 0.9315], ["Ti", 0.3513, 0.4949, 0.5095], ["O", 0.5386, 0.6605, 0.8821], ["O", 0.393, 0.4837, 0.2342], ["Ti", 0.6654, 0.5349, 0.17], ["O", 0.8397, 0.4976, 0.9126], ["O", 0.1807, 0.7515, 0.4595], ["O", 0.3974, 0.6201, 0.4231], ["O", 0.5957, 0.7961, 0.4436], ["O", 0.0217, 0.1117, 0.2681], ["Ti", 0.1156, 0.5305, 0.1795], ["O", 0.1441, 0.9015, 0.1663], ["Ti", 0.318, 0.3477, 0.2576], ["Ti", 0.3841, 0.6381, 0.2738], ["O", 0.2249, 0.6481, 0.2347], ["O", 0.1495, 0.1805, 0.5677], ["O", 0.9099, 0.106, 0.0048], ["O", 0.1284, 0.4246, 0.8082], ["Ti", 0.3515, 0.1506, 0.0532], ["Ti", 0.6281, 0.7875, 0.2931], ["O", 0.3235, 0.3514, 0.4276], ["O", 0.1691, 0.7427, 0.0128], ["O", 0.3838, 0.1421, 0.535], ["O", 0.7806, 0.7773, 0.2982], ["Ti", 0.1672, 0.0594, 0.2355], ["O", 0.194, 0.5187, 0.0188], ["O", 0.2588, 0.6379, 0.8436], ["O", 0.6831, 0.1075, 0.0147], ["O", 0.1895, 0.5266, 0.474], ["O", 0.0615, 0.2846, 0.0006], ["Ti", 0.9156, 0.3651, 0.9954], ["O", 0.6068, 0.2521, 0.6848], ["Si", 0.7835, 0.3801, 0.3821], ["Ti", 0.9218, 0.7225, 0.2479], ["O", 0.2231, 0.9547, 0.6884], ["O", 0.5602, 0.6509, 0.2306], ["O", 0.185, 0.1095, 0.0727], ["Ti", 0.8829, 0.6326, 0.9955], ["O", 0.0918, 0.126, 0.8149], ["O", 0.3273, 0.5204, 0.662], ["O", 0.3561, 0.0244, 0.1725], ["O", 0.6243, 0.7998, 0.7024], ["O", 0.4982, 0.438, 0.5482], ["O", 0.462, 0.0123, 0.3726], ["O", 0.9159, 0.4941, 0.6451], ["Si", 0.0829, 0.8429, 0.0557], ["Ti", 0.5463, 0.8092, 0.8373], ["Ti", 0.1149, 0.0666, 0.6724], ["O", 0.9262, 0.334, 0.8338], ["O", 0.6532, 0.4879, 0.7498], ["O", 0.7674, 0.6919, 0.9162], ["O", 0.9853, 0.0068, 0.615], ["O", 0.763, 0.6389, 0.5573], ["O", 0.326, 0.7436, 0.6566], ["O", 0.7154, 0.352, 0.5001], ["O", 0.8658, 0.2742, 0.3414], ["O", 0.9641, 0.7659, 0.0882], ["O", 0.4664, 0.0935, 0.9656], ["Ti", 0.6227, 0.3936, 0.6217], ["Si", 0.6508, 0.1213, 0.6733], ["Si", 0.1577, 0.6287, 0.9355], ["Ti", 0.6946, 0.7809, 0.5661], ["O", 0.2962, 0.2661, 0.9456], ["O", 0.2041, 0.9693, 0.362], ["O", 0.0044, 0.5892, 0.2665], ["O", 0.6994, 0.4243, 0.2771], ["O", 0.601, 0.9048, 0.9486], ["O", 0.2429, 0.1872, 0.3123], ["Si", 0.858, 0.019, 0.5596], ["Si", 0.4315, 0.9415, 0.2554], ["O", 0.9825, 0.653, 0.4953], ["O", 0.0204, 0.8135, 0.3133], ["Si", 0.8794, 0.5668, 0.5308], ["O", 0.7985, 0.6136, 0.1395], ["Ti", 0.6631, 0.5633, 0.8849], ["Ti", 0.1826, 0.3666, 0.942], ["O", 0.9814, 0.4888, 0.0742], ["O", 0.7865, 0.1063, 0.6431], ["O", 0.8647, 0.4875, 0.4179], ["O", 0.414, 0.9213, 0.5734]]}, "structure_after_r2scan": {"lattice_angstrom": [[11.652, 0.597, -0.096], [0.597, 12.015, -0.194], [-0.096, -0.194, 11.122]], "sites_fractional": [["O", 0.1422, 0.6395, 0.6496], ["Si", 0.1251, 0.6545, 0.5071], ["Ti", 0.1989, 0.8303, 0.3313], ["O", 0.6231, 0.4812, 0.0078], ["Si", 0.357, 0.8629, 0.6936], ["Si", 0.9004, 0.1397, 0.3082], ["O", 0.8202, 0.8856, 0.5245], ["O", 0.6193, 0.0895, 0.7997], ["O", 0.1689, 0.3866, 0.204], ["O", 0.3721, 0.8112, 0.2813], ["O", 0.7993, 0.1181, 0.2103], ["O", 0.3991, 0.2401, 0.1802], ["O", 0.5857, 0.0167, 0.5745], ["Ti", 0.9548, 0.481, 0.8219], ["O", 0.0269, 0.9507, 0.982], ["Ti", 0.2553, 0.1946, 0.4791], ["Si", 0.2681, 0.6235, 0.7133], ["Ti", 0.0405, 0.1013, 0.972], ["Si", 0.7694, 0.1721, 0.081], ["Si", 0.462, 0.9991, 0.5132], ["O", 0.8811, 0.0701, 0.4252], ["O", 0.5582, 0.8686, 0.1889], ["O", 0.0092, 0.63, 0.8998], ["O", 0.7671, 0.308, 0.086], ["O", 0.4528, 0.8808, 0.7966], ["Si", 0.5805, 0.064, 0.9334], ["Ti", 0.3618, 0.4859, 0.4818], ["O", 0.5728, 0.6777, 0.8742], ["O", 0.3557, 0.4793, 0.2817], ["Ti", 0.676, 0.5249, 0.1536], ["O", 0.8027, 0.5692, 0.8735], ["O", 0.1885, 0.7626, 0.474], ["O", 0.4055, 0.6288, 0.4386], ["O", 0.6077, 0.7766, 0.4154], ["O", 0.0239, 0.0995, 0.2463], ["Ti", 0.1609, 0.5449, 0.2419], ["O", 0.1506, 0.896, 0.1708], ["Ti", 0.3037, 0.3286, 0.2726], ["Ti", 0.3978, 0.6386, 0.2854], ["O", 0.2383, 0.6739, 0.2424], ["O", 0.142, 0.1639, 0.5756], ["O", 0.8774, 0.1438, 0.9878], ["O", 0.1041, 0.4178, 0.8523], ["Ti", 0.3374, 0.1527, 0.0587], ["Ti", 0.6473, 0.7586, 0.261], ["O", 0.3012, 0.3368, 0.4491], ["O", 0.1602, 0.7549, 0.9907], ["O", 0.3769, 0.1129, 0.5398], ["O", 0.7932, 0.7906, 0.2948], ["Ti", 0.1773, 0.051, 0.2302], ["O", 0.1691, 0.5386, 0.0551], ["O", 0.2461, 0.596, 0.8507], ["O", 0.6501, 0.1344, 0.031], ["O", 0.1838, 0.5474, 0.4263], ["O", 0.0421, 0.2598, 0.0211], ["Ti", 0.8929, 0.3277, 0.9892], ["O", 0.6007, 0.2309, 0.6294], ["Si", 0.8212, 0.3876, 0.3856], ["Ti", 0.942, 0.7413, 0.2677], ["O", 0.2392, 0.9475, 0.7075], ["O", 0.5569, 0.6241, 0.2246], ["O", 0.1852, 0.0943, 0.064], ["Ti", 0.858, 0.6805, 0.9852], ["O", 0.0753, 0.1145, 0.8186], ["O", 0.3382, 0.5196, 0.6399], ["O", 0.3554, 0.0129, 0.1733], ["O", 0.6604, 0.8129, 0.6898], ["O", 0.5055, 0.4183, 0.49], ["O", 0.4764, 0.9876, 0.3709], ["O", 0.9432, 0.5216, 0.6644], ["Si", 0.0738, 0.8469, 0.0609], ["Ti", 0.5989, 0.8214, 0.8403], ["Ti", 0.1181, 0.0495, 0.6756], ["O", 0.8784, 0.3537, 0.83], ["O", 0.6219, 0.4626, 0.7268], ["O", 0.7786, 0.7828, 0.9187], ["O", 0.997, 0.9861, 0.6122], ["O", 0.778, 0.6424, 0.5427], ["O", 0.3324, 0.7338, 0.6993], ["O", 0.746, 0.3628, 0.5009], ["O", 0.8936, 0.273, 0.3388], ["O", 0.964, 0.7778, 0.1018], ["O", 0.4442, 0.105, 0.9512], ["Ti", 0.6203, 0.3717, 0.5925], ["Si", 0.648, 0.1048, 0.6615], ["Si", 0.1444, 0.6277, 0.9467], ["Ti", 0.7143, 0.7872, 0.5416], ["O", 0.2633, 0.281, 0.9926], ["O", 0.2165, 0.9746, 0.3715], ["O", 0.0152, 0.5963, 0.2472], ["O", 0.7397, 0.4489, 0.2824], ["O", 0.6091, 0.9333, 0.9546], ["O", 0.2302, 0.1847, 0.3156], ["Si", 0.8706, 0.0049, 0.5486], ["Si", 0.4373, 0.9229, 0.25], ["O", 0.986, 0.6637, 0.4857], ["O", 0.0319, 0.8312, 0.331], ["Si", 0.9034, 0.5722, 0.5365], ["O", 0.76, 0.6401, 0.124], ["Ti", 0.6503, 0.5424, 0.8632], ["Ti", 0.1358, 0.3788, 0.0061], ["O", 0.9512, 0.457, 0.0206], ["O", 0.7846, 0.0814, 0.6385], ["O", 0.9111, 0.4733, 0.4339], ["O", 0.4106, 0.8912, 0.565]]}, "run_times": ["r²SCAN and HSE06 on the channel's crystal in our DFT code (8 atoms): 41 s on 16 vCPUs (AMD EPYC).", "melt, quench and vibrations of the glass with PET-MAD, 6 runs (105 atoms): 3,016 to 3,149 s each on 4 vCPUs (AMD EPYC).", "r²SCAN relaxation of the glass in our DFT code, 6 runs (105 atoms): 225 to 812 s each on 16 vCPUs (AMD EPYC, Intel Xeon).", "levels of the glass in our DFT code, once with HSE06 and twice with dielectric-dependent PBE0, 6 runs (105 atoms): 251 to 456 s each on 16 vCPUs (AMD EPYC, Intel Xeon).", "melt and quench of the insulator on the channel with PET-MAD, 10 runs (235 atoms): 505 to 1,388 s each on 16 vCPUs (AMD EPYC, Intel Xeon).", "r²SCAN relaxation of the stack in our DFT code, 10 runs (235 atoms): 285 to 1,510 s each on 16 vCPUs (AMD EPYC, Intel Xeon)."]}